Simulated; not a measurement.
{"formula": "Mg30MnNbO32", "space_group": "P4/mmm", "property": "relaxed structure and formation energy", "method": {"name": "r²SCAN+U (U = 1.7 eV on Mn)", "program": "dft", "known_error": "On oxides and halides with a U in our tests, it missed measured formation enthalpies by 0.03 eV per atom and volumes by 1% on average. Its competing phases and elements may have used any of our builds. Put on one zero, their energies agreed within 0.13 meV per atom in nine of ten, but about one magnetic run in fifty ended in another state."}, "notes": ["A learned potential took the relaxation's first steps, and DFT finished it. No distortion of lower symmetry was looked for, except any that an order of spins or orbitals brings, so the crystal may be unstable against one.", "The hull is built from a list of measured and predicted phases of these elements, in the same method. Most of those were relaxed by a learned potential and then loosely by DFT, which in a few left the potential's cell as it was.", "The energies of the metals with a U, and of O₂, F₂ and Cl₂, each have a shift that is fitted to measured formation enthalpies.", "A label such as Mg1 counts that element's sites, in the structure's order.", "The formation energy is relative to hcp Mg, Mn's fitted energy, bcc Nb and O₂'s fitted energy.", "r²SCAN+U can choose the wrong magnetic order, or give one to a crystal that really has none."], "caution": "Some of these results are doubtful; see the notes after them.", "structure": {"cell": {"a": 8.465, "c": 8.464}, "sites": [["Mg", "1a", 0, 0, 0], ["Mg", "1c", 0.5, 0.5, 0], ["Mg", "2e", 0, 0.5, 0.5], ["Mg", "2f", 0, 0.5, 0], ["Mg", "4j", 0.2499, 0.2499, 0], ["Mg", "4k", 0.249, 0.249, 0.5], ["Mg", "8s", 0.2508, 0, 0.2488], ["Mg", "8t", 0.248, 0.5, 0.2479], ["Mn", "1b", 0, 0, 0.5], ["Nb", "1d", 0.5, 0.5, 0.5], ["O", "2g", 0, 0, 0.243], ["O", "2h", 0.5, 0.5, 0.2375], ["O", "4i", 0, 0.5, 0.2475], ["O", "4l", 0.2504, 0, 0], ["O", "4m", 0.2551, 0, 0.5], ["O", "4n", 0.2486, 0.5, 0], ["O", "4o", 0.2381, 0.5, 0.5], ["O", "8r", 0.25, 0.25, 0.2503]], "relaxed_in": "r²SCAN+U (U = 1.7 eV on Mn)", "before_relaxation": {"source": "a calculated one from the Materials Project", "space_group": "P4/mmm", "cell": {"a": 8.566, "c": 8.565}, "sites": [["Mg", "1a", 0, 0, 0], ["Mg", "1c", 0.5, 0.5, 0], ["Mg", "2e", 0, 0.5, 0.5], ["Mg", "2f", 0, 0.5, 0], ["Mg", "4j", 0.25, 0.25, 0], ["Mg", "4k", 0.249, 0.249, 0.5], ["Mg", "8s", 0.2507, 0, 0.2493], ["Mg", "8t", 0.2483, 0.5, 0.2484], ["Mn", "1b", 0, 0, 0.5], ["Nb", "1d", 0.5, 0.5, 0.5], ["O", "2g", 0, 0, 0.2437], ["O", "2h", 0.5, 0.5, 0.2378], ["O", "4i", 0, 0.5, 0.2481], ["O", "4l", 0.2504, 0, 0], ["O", "4m", 0.2548, 0, 0.5], ["O", "4n", 0.2488, 0.5, 0], ["O", "4o", 0.2383, 0.5, 0.5], ["O", "8r", 0.25, 0.25, 0.2505]]}}, "values": {"formation_energy_eV_per_atom": -2.94, "energy_above_hull_meV_per_atom": 56, "band_gap_eV": 1.4, "density_g_per_cm3": 3.8, "volume_Å3_per_atom": 9.48, "magnetic_order": "ferrimagnetic", "kind_of_order_is_decided_in_this_method": false, "net_moment_μB_per_formula_unit": 2.0, "dimensions_of_bonding": 3, "is_polar": false, "nearest_neighbours_Å": {"Mg–O": 2.01, "Mn–O": 2.16, "Nb–O": 2.22}, "neighbours": {"Mg1, Mg2 and Mg3": "6 O at 2.01 to 2.14 Å [MgO₆ octahedron]", "Mg4, Mg5, Mg6, Mg7 and Mg8": "6 O at 2.09 to 2.14 Å [MgO₆ octahedron, angles 86 to 95°]", "Mn": "6 O (4 at 2.16 and 2 at 2.18 Å) [MnO₆ octahedron]", "Nb": "6 O at 2.22 Å [NbO₆ octahedron]", "O1 and O5": "5 Mg at 2.06 to 2.13 Å and 1 Mn at 2.16 to 2.18 Å", "O2 and O7": "5 Mg at 2.01 to 2.14 Å and 1 Nb at 2.22 Å", "O3, O4, O6 and O8": "6 Mg at 2.09 to 2.14 Å"}, "shortest_distances_of_other_pairs_Å": {"Mg–Mg": 2.97, "Mg–Mn": 2.98, "Mg–Nb": 3.01}, "lowest_mixture_of_other_formulas": [{"formula": "MgO", "space_group": "Fm-3m", "share_of_atoms": 0.898, "formation_energy_eV_per_atom": -3.047, "structure_is_from": "the Materials Project"}, {"formula": "Mg4Nb2O9", "space_group": "P-3c1", "share_of_atoms": 0.059, "formation_energy_eV_per_atom": -3.09, "structure_is_from": "the Materials Project"}, {"formula": "MgNb2O4", "space_group": "Pnnm", "share_of_atoms": 0.027, "formation_energy_eV_per_atom": -2.836, "structure_is_from": "our own calculations"}, {"formula": "Mn", "share_of_atoms": 0.016}], "energy_above_that_mixture_meV_per_atom": 56}, "notes_on_the_results": {"notes": ["Through its 6 O, each Mg shares edges with 10 to 12 Mg, 0 to 1 Mn and 0 to 1 Nb, and corners with 2 to 6 Mg (Mg–O–Mg 175 to 180°), 0 to 2 Mn and 0 to 2 Nb. Through its 6 O, Mn shares edges with 12 Mg, and corners with 6 Mg. Through its 6 O, Nb shares edges with 12 Mg, and corners with 6 Mg.", "No other structure of this formula was found to lie lower.", "The lowest calculated mixture of competing phases rests on the fitted energy of Mn, with which that metal's compounds are usually off by 0.1 eV for each of its atoms, and seldom by over 0.3. Alloys and other metal-rich compounds of Mn are left out in r²SCAN+U, and one of them might lower the mixture.", "The magnetic order is undecided, since the lowest states are too close to rank with confidence.", "Occupations of the d shells' natural orbitals, out of 1 for each spin, with U = 1.7 eV on Mn: Mn, majority 1.00 × 5 and minority 0.11 × 2, 0.04 × 3.", "Whether the band gap is direct is left open, since the calculated cell is nearly 32 copies of a smaller one, whose bands it folds together.", "The crystal has moments on Nb, which has no U, and in our tests on such compounds the gap in r²SCAN+U was typically a third of HSE06's."]}, "run_times": {"relaxation_and_ground_state": ["The learned potential PET-OMat, first guess at the structure, which DFT may not use (64 atoms): 11 s on 4 vCPUs (AMD EPYC).", "r²SCAN+U single point, 5 runs (spin-polarised): from 29 s (64 atoms, 16 k-points, light settings) to 67 s (64 atoms, 3×3×3 k-mesh, light settings) on 4 vCPUs, summing to 4.0 min.", "r²SCAN+U single point, 6 runs (spin-polarised): from 9 s (64 atoms, 3×3×3 k-mesh, light settings) to 43 s (64 atoms, 150 k-points) on 16 vCPUs, summing to 3.1 min.", "r²SCAN+U single point, 3 runs (spin-polarised): from 4 s (128 atoms, 2×2×2 k-mesh, light settings) to 5 s (128 atoms, 75 k-points) on one H100 GPU, summing to 13 s.", "r²SCAN+U relaxation (64 atoms, 3×3×3 k-mesh, spin-polarised, 5 steps): 24 s on 16 vCPUs (AMD EPYC).", "r²SCAN+U single point with band energies, 2 runs (64 atoms, 150 k-points, spin-polarised): 73 s (bands at 35 k-points) and 95 s (bands at 53 k-points) on 16 vCPUs.", "Together these used 2.0 vCPU-hours and 13 s of an H100."]}}